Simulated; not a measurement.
{"formula": "TlCl", "space_group": "Cmcm", "property": "lattice thermal conductivity", "of": {"temperature_K": 300}, "method": {"name": "the phonons' Boltzmann equation by relaxation times, with three-phonon and isotope scattering, and wave-like tunnelling between branches, on forces from r²SCAN+rVV10", "program": "The DFT code and phono3py 4.13, with our own scripts for the force constants", "known_error": "In our tests near 300 K, some in PBEsol, crystals that were too anharmonic for this method or had imaginary modes came out at 0.3 to 4 times the measured value."}, "notes": ["Wavevectors q are in the reciprocal axes of the conventional cell.", "The vibrations are calculated without spin–orbit coupling, which can shift them with such heavy atoms.", "The remaining notes are on the crystal's structure and ground state.", "A real form can lie above another if it is made at high pressure or temperature. DFT can also misrank two forms, as r²SCAN puts rutile above anatase, and hcp Co above bcc.", "Without spin–orbit coupling, the gap in r²SCAN+rVV10 of a halide of Tl or Pb is typically about 10% too narrow.", "With spin–orbit coupling a gap in r²SCAN+rVV10 is usually too narrow, so it needn't be nearer the real one than the gap without."], "caution": "Some of these results are doubtful; see the notes after them.", "values": {"conductivity_W_per_m_K": null}, "structure": {"cell": {"a": 4.131, "b": 11.875, "c": 4.788}, "sites": [["Tl", "4c", 0, 0.1107, 0.25], ["Cl", "4c", 0, 0.3606, 0.25]], "relaxed_in": "r²SCAN+rVV10", "starting_structure": "a calculated one from the Materials Project"}, "ground_state": {"method": "r²SCAN+rVV10", "program": "dft", "energy_above_hull_meV_per_atom": 14, "magnetic_order": "none"}, "notes_on_the_results": {"notes": ["The conductivity isn't settled, since the fitted force constants give imaginary phonons, among them a long sound wave of 2i cm⁻¹ at q = (0, 1/5, 0) (in the Brillouin zone of Cmcm), moving the atoms mostly along a, with 85% of its kinetic energy on Tl and 15% on Cl, which may be the fit's error or a real instability.", "With the imaginary modes simply left out, phono3py gives 0.78 W/(m K) at 300 K, as a mean over directions, with principal values from 0.57 to 0.99. That is by relaxation times and tunnelling, and without four-phonon scattering. It may be far off, and counts as no value. In our test in DFT, five real crystals with modes of up to 110i cm⁻¹ came out at 0.3 to 1.9 times their measured conductivities.", "A separate calculation of its harmonic spectrum, by frozen waves, found no imaginary mode at its own wavevectors.", "The remaining notes are on the crystal's structure and ground state.", "The crystal lies 14 meV per atom above another structure of this formula, a measured one (COD 9008794) in space group Pm-3m."]}, "run_times": {"this_property": ["Drawing of randomly displaced supercells: 1 s on 4 vCPUs (AMD EPYC).", "r²SCAN+rVV10 single point, 118 runs: from 6 s (16 atoms, 4 k-points) to 20 s (32 atoms, 4 k-points) on 4 vCPUs (AMD EPYC), summing to 23 min.", "r²SCAN+rVV10 single point, 14 runs: from 5 s (28 atoms, 2×2×2 k-mesh) to 9 s (32 atoms, 2×2×2 k-mesh) on 16 vCPUs (AMD EPYC), summing to 1.7 min.", "r²SCAN DFPT permittivity and Born charges with their ground state (4 atoms, 144 k-points, further k-points of its own for the field's response): 30 s on 4 vCPUs (AMD EPYC).", "phono3py, harmonic phonons, after a fit of force constants to given forces (4 atoms, 3,570 q-points): 8 s on 16 vCPUs (AMD EPYC).", "phono3py, phonon Boltzmann transport by relaxation times with three-phonon scattering, after a fit of force constants to given forces (4 atoms, 3,570 q-points): 6.2 min on 16 vCPUs (AMD EPYC).", "Together these used 3.7 vCPU-hours."]}}